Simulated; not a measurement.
{"formula": "Fe(PO4)F", "space_group": "C2/c", "property": "relaxed structure and formation energy", "method": {"name": "r²SCAN+U (U = 2.5 eV on Fe)", "program": "dft", "known_error": "On oxides and halides with a U in our tests, it missed measured formation enthalpies by 0.03 eV per atom and volumes by 1% on average. Its competing phases and elements may have used any of our builds. Put on one zero, their energies agreed within 0.13 meV per atom in nine of ten, but about one magnetic run in fifty ended in another state."}, "notes": ["A learned potential took the relaxation's first steps, and DFT finished it. No distortion of lower symmetry was looked for, except any that an order of spins or orbitals brings, so the crystal may be unstable against one.", "The hull is built from a list of measured and predicted phases of these elements, in the same method. Most of those were relaxed by a learned potential and then loosely by DFT, which in a few left the potential's cell as it was.", "The energies of the metals with a U, and of O₂, F₂ and Cl₂, each have a shift that is fitted to measured formation enthalpies.", "In our tests on fluorides of Cr and Co, the method favoured the metal's higher valence by about 0.2 eV per metal atom, which bears on the energy above the hull.", "A label such as O1 counts that element's sites, in the structure's order.", "The formation energy is relative to Fe's fitted energy, black P (measured enthalpies usually start from red P or else from white P, which lies higher), O₂'s fitted energy and F₂'s fitted energy.", "r²SCAN+U can choose the wrong magnetic order, or give one to a crystal that really has none."], "caution": "Some of these results are doubtful; see the notes after them.", "structure": {"cell": {"a": 7.258, "b": 7.396, "c": 7.199, "beta": 118.28}, "sites": [["Fe", "4c", 0.25, 0.25, 0], ["P", "4e", 0, 0.1111, 0.25], ["O", "8f", 0.0935, 0.2473, 0.1555], ["O", "8f", 0.1721, 0.0018, 0.9214], ["F", "4e", 0, 0.6687, 0.25]], "relaxed_in": "r²SCAN+U (U = 2.5 eV on Fe)", "before_relaxation": {"source": "a calculated one from the Alexandria database", "space_group": "C2/c", "cell": {"a": 7.285, "b": 7.88, "c": 7.478, "beta": 118.98}, "sites": [["Fe", "4c", 0.25, 0.25, 0], ["P", "4e", 0, 0.0964, 0.25], ["O", "8f", 0.0724, 0.2153, 0.133], ["O", "8f", 0.1867, 0.0134, 0.9001], ["F", "4e", 0, 0.6712, 0.25]]}}, "values": {"formation_energy_eV_per_atom": -2.013, "energy_above_hull_meV_per_atom": 144, "band_gap_eV": 0.0, "states_at_fermi_level_per_eV_per_atom": 0.25, "unenhanced_sommerfeld_coefficient_mJ_per_K2_per_mol_of_atoms": 0.6, "density_g_per_cm3": 3.31, "volume_Å3_per_atom": 12.15, "magnetic_order": "antiferromagnetic", "kind_of_order_is_decided_in_this_method": true, "net_moment_μB_per_formula_unit": 0.0, "dimensions_of_bonding": 3, "is_polar": false, "nearest_neighbours_Å": {"P–O": 1.52, "Fe–O": 1.92, "Fe–F": 1.95}, "neighbours": {"Fe": "4 O (2 at 1.92 and 2 at 1.94 Å) and 2 F at 1.95 Å [FeO₄F₂ octahedron]", "P": "4 O (2 at 1.52 and 2 at 1.54 Å)", "O1": "1 P at 1.54 Å and 1 Fe at 1.94 Å (P–O–Fe 140°)", "O2": "1 P at 1.52 Å and 1 Fe at 1.92 Å (P–O–Fe 141°)", "F": "2 Fe at 1.95 Å (144° apart)"}, "shortest_distances_of_other_pairs_Å": {"Fe–Fe": 3.71}, "lowest_mixture_of_other_formulas": [{"formula": "Fe4(P2O7)3", "space_group": "P2_1/c", "share_of_atoms": 0.738, "formation_energy_eV_per_atom": -2.243, "structure_is_from": "the Materials Project"}, {"formula": "FeF3", "space_group": "R-3c", "share_of_atoms": 0.191, "formation_energy_eV_per_atom": -2.638, "structure_is_from": "the Materials Project"}, {"formula": "O2", "share_of_atoms": 0.071}], "energy_above_that_mixture_meV_per_atom": 144}, "notes_on_the_results": {"notes": ["The states at the Fermi level are averaged over about 0.1 eV. Its bands overlap so little that this average may be what gives it most of them, so they and the Sommerfeld coefficient are only rough.", "Through its 4 O and 2 F, Fe shares corners with 2 Fe (Fe–F–Fe 144°) and 4 P. Through its 4 O, P shares corners with 4 Fe.", "No other structure of this formula was found to lie lower.", "In its magnetic order, a distortion shifts atoms by up to 0.03 Å, which is averaged out in the structure that is given.", "Occupations of the d shells' natural orbitals, out of 1 for each spin, with U = 2.5 eV on Fe: Fe, majority 0.99 × 3, 0.98, 0.89 and minority 0.26, 0.22, 0.12, 0.10, 0.09.", "The electrons with a U may settle in several states, and this is the lowest that a search found in this cell.", "It has no gap, as the valence and conduction bands overlap, by at least 0.11 eV.", "The crystal comes out as a metal with its U, which suits insulators: a U favours moments, and an order of charges or orbitals that would open a gap can be missed."]}, "run_times": {"relaxation_and_ground_state": ["The learned potential PET-OMat, first guess at the structure, which DFT may not use (14 atoms): 10 s on 4 vCPUs (AMD EPYC).", "r²SCAN+U single point, 4 runs (14 atoms): from 10 s (63 k-points, spin-polarised) to 16 s (75 k-points, spin-polarised) on 4 vCPUs (AMD EPYC), summing to 50 s.", "r²SCAN+U single point, 20 runs (spin-polarised): from 6 s (28 atoms, 18 k-points, light settings) to 63 s (28 atoms, 288 k-points) on 16 vCPUs, summing to 6.6 min.", "r²SCAN+U search for the lowest filling of the orbitals, 2 runs (spin-polarised, light settings): 12 s (28 atoms, 8 k-points) and 29 s (14 atoms, 18 k-points) on 4 vCPUs (AMD EPYC).", "r²SCAN+U relaxation, 4 runs (spin-polarised): from 18 s (14 atoms, 243 k-points, 2 steps) to 3.3 min (28 atoms, 120 k-points, 22 steps) on 16 vCPUs (AMD EPYC), summing to 5.3 min.", "r²SCAN+U single point with band energies, 2 runs (28 atoms, 288 k-points, spin-polarised): 57 s (bands at 51 k-points) and 2.0 min (bands at 400 k-points) on 16 vCPUs (AMD EPYC).", "Together these used 4.1 vCPU-hours."]}}